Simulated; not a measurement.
{"formula": "RhSn", "space_group": "P6_3/mmc", "property": "orbital make-up of the electronic states", "method": {"name": "r²SCAN, with Löwdin's projections of the states", "program": "our DFT code", "known_error": "In our tests on 61 crystals, our DFT code and VASP agreed within 0.05 eV on a centre and 1 point on a share nine times in ten, but another choice of orbitals often changes a share by 10 to 60% of itself, and typically moves a centre by 0.1 eV, or by 0.3 for an early metal's d and 0.7 for a metal's p."}, "notes": ["Our DFT code projects the states on free atoms' orbitals, made orthogonal by Löwdin's method, and our own script averages over energy, so counts and shares are approximate.", "A shell's centre is the mean energy of the middle 80% of its filled states, over all its element's atoms, and its marks are the means around their 10% and 90% points. Its count includes its share of the bonds, so a formally empty shell has one too.", "Energies are from the Fermi level, and states are counted down to −12 eV, or −17 for Sn 5s and Sn 5p. A shell may have gaps between its marks, so its centre is a mean and needn't be a level. Weight in a distant band can pull a mark far out, and the centre too.", "Densities of states are of both spins, and are converged to about 5%, except beside narrow peaks and in dips. Those at the Fermi level are averaged over about 0.1 eV, so beside a steep edge they take in its tail.", "The rest of the states lies in shells that aren't named, such as most elements' outer s, or in no orbital, as between the atoms. Most metals' empty p shells aren't projected on, so their neighbours' counts and shares take in part of that weight.", "These states are calculated without spin–orbit coupling, which would split Sn 5p."], "caution": "The crystal's structure or ground state is in some doubt; see the notes after the results.", "structure": {"cell": {"a": 3.915, "c": 5.738}, "sites": [["Rh", "2a", 0, 0, 0], ["Sn", "2c", "1/3", "2/3", 0.25]], "relaxed_in": "r²SCAN", "starting_structure": "a calculated one from the Alexandria database"}, "values": {"filled_shells": {"Rh 4d": {"electrons_per_atom": 8.5, "centre_eV": -2.43, "lower_mark_eV": -4.4, "upper_mark_eV": -1.1}, "Sn 5s": {"electrons_per_atom": 1.4, "centre_eV": -7.64, "lower_mark_eV": -9.3, "upper_mark_eV": -3.6}, "Sn 5p": {"electrons_per_atom": 2.4, "centre_eV": -3.31, "lower_mark_eV": -6.1, "upper_mark_eV": -1.0}}, "states_at_the_fermi_level_per_eV_per_atom": 0.36, "mean_states_per_eV_per_atom_in_ranges_from_the_fermi_level": {"−1.5 to 0 eV": 0.83, "−0.3 to 0 eV": 0.37, "0 to 0.3 eV": 0.38, "0 to 1.5 eV": 0.42}, "shares_at_the_fermi_level_percent": {"Rh 4d": 47, "Sn 5p": 40, "Sn 5s": 7, "the rest": 6}, "states_at_the_fermi_level_per_eV_per_atom_of_its_element": {"Rh 4d": 0.33, "Sn 5s": 0.051, "Sn 5p": 0.28}}, "ground_state": {"method": "r²SCAN", "program": "our DFT code", "energy_above_hull_meV_per_atom": 11, "magnetic_order": "none"}, "notes_on_the_results": {"notes": ["Within 1.5 eV of the Fermi level the density of states, per eV and atom and averaged over about 0.1 eV, is highest (1.91) at the lower end of that range. Within 1.5 eV of the Fermi level it is lowest (0.36) at the Fermi level.", "The remaining notes are on the crystal's structure and ground state.", "The crystal lies 11 meV per atom above another structure of this formula, one built by analogy with a form of RhGe, in space group Pnma."]}, "run_times": {"this_property": ["Our DFT code, r²SCAN single point with density of states (4 atoms, 726 k-points, 4,332-point k-mesh for the density of states): 25 s on 4 vCPUs (Intel Xeon)."]}}